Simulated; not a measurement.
{"series": "Light atoms in amorphous Al₆₀Ti₄₀", "what_changes": "the guest", "about": "These values are gathered from the members' own records, and the series may have further members that aren't given here. A pair of members is compared in the methods that have both. The methods disagree on it if two put it in opposite orders, each by more than any stated margin, and it's otherwise too close to tell if one is within that margin. Signs are counted likewise. A percentage is null where the mean size is within the margin. Agreement between methods doesn't show that they're right.", "quantities": [{"quantity": "the solution energy at a cell's lowest site, from the element's gas (or diamond, or α-boron), in eV", "methods_and_checks": [{"for": ["B"], "about": "Plane-wave PAW DFT in VASP 6.6.1, as means over periodic cells of 100 to 120 atoms that learned potentials quenched. The learned potential PET-MAD-S 1.6 mapped the guest's sites and hops. r²SCAN chose among them, and relaxed the lowest site and the highest saddle. PBEsol and RPBE are single points on those structures, scaled to their own volumes of the host, and may themselves prefer others. No value includes vibrations, and the search can miss a lower site or chain. Between the cells of one glass, the activation energy of diffusion has a standard deviation of about 15%. The solution energy's is 0.06 eV for H in alloys and 0.2 eV in nitrides and carbides (of a typical 0.4 eV), 0.2 to 0.3 eV for N, O and F (about 10%), 0.3 to 0.4 eV for B, C and Cl (35 to 50%), and 0.2, 0.45 and 0.7 eV for He, S and Ar (about 20%). Br's is 0.7 eV, as large as its typical value. A smaller difference between two hosts may be chance. Its check against one experiment passed, which shows little. For B in a Ti–Ni glass, r²SCAN's activation energy of diffusion was 19% too low, and the effective barrier from D at 644 K was 3% too high, for marks of 25% that were set beforehand. That measurement was known to us, and the glass's own atoms probably move with the B. No other host or quantity was checked."}, {"for": ["C", "N", "O", "F", "Cl"], "about": "Plane-wave PAW DFT in VASP 6.6.1, as means over periodic cells of 100 to 120 atoms that learned potentials quenched. The learned potential PET-MAD-S 1.6 mapped the guest's sites and hops. r²SCAN chose among them, and relaxed the lowest site and the highest saddle. PBEsol and RPBE are single points on those structures, scaled to their own volumes of the host, and may themselves prefer others. No value includes vibrations, and the search can miss a lower site or chain. Between the cells of one glass, the activation energy of diffusion has a standard deviation of about 15%. The solution energy's is 0.06 eV for H in alloys and 0.2 eV in nitrides and carbides (of a typical 0.4 eV), 0.2 to 0.3 eV for N, O and F (about 10%), 0.3 to 0.4 eV for B, C and Cl (35 to 50%), and 0.2, 0.45 and 0.7 eV for He, S and Ar (about 20%). Br's is 0.7 eV, as large as its typical value. A smaller difference between two hosts may be chance. This sort of case hasn't been checked against measurements. For H in metallic glasses, the same calculation mostly gave barriers that were too high, by 30 to 80%, and too low a D."}], "members": [{"member": "B", "note": "Its record lists doubts.", "r²SCAN": -0.98, "PBEsol": -0.95, "RPBE": -0.8}, {"member": "C", "r²SCAN": -1.18, "PBEsol": -1.12, "RPBE": -1.05}, {"member": "N", "r²SCAN": -2.97, "PBEsol": -3.12, "RPBE": -2.31}, {"member": "O", "r²SCAN": -4.9, "PBEsol": -4.84, "RPBE": -4.18}, {"member": "F", "note": "Its record lists doubts.", "r²SCAN": -3.76, "PBEsol": -3.5, "RPBE": -3.06}, {"member": "Cl", "note": "Its record lists doubts.", "PBEsol": -0.91}]}, {"quantity": "the activation energy of permeation: the highest saddle on the lowest endless chain, from the element's gas (or diamond, or α-boron), in eV", "methods_and_checks": [{"for": ["B"], "about": "Plane-wave PAW DFT in VASP 6.6.1, as means over periodic cells of 100 to 120 atoms that learned potentials quenched. The learned potential PET-MAD-S 1.6 mapped the guest's sites and hops. r²SCAN chose among them, and relaxed the lowest site and the highest saddle. PBEsol and RPBE are single points on those structures, scaled to their own volumes of the host, and may themselves prefer others. No value includes vibrations, and the search can miss a lower site or chain. Between the cells of one glass, the activation energy of diffusion has a standard deviation of about 15%. The solution energy's is 0.06 eV for H in alloys and 0.2 eV in nitrides and carbides (of a typical 0.4 eV), 0.2 to 0.3 eV for N, O and F (about 10%), 0.3 to 0.4 eV for B, C and Cl (35 to 50%), and 0.2, 0.45 and 0.7 eV for He, S and Ar (about 20%). Br's is 0.7 eV, as large as its typical value. A smaller difference between two hosts may be chance. Its check against one experiment passed, which shows little. For B in a Ti–Ni glass, r²SCAN's activation energy of diffusion was 19% too low, and the effective barrier from D at 644 K was 3% too high, for marks of 25% that were set beforehand. That measurement was known to us, and the glass's own atoms probably move with the B. No other host or quantity was checked."}, {"for": ["C", "N", "O", "F", "Cl"], "about": "Plane-wave PAW DFT in VASP 6.6.1, as means over periodic cells of 100 to 120 atoms that learned potentials quenched. The learned potential PET-MAD-S 1.6 mapped the guest's sites and hops. r²SCAN chose among them, and relaxed the lowest site and the highest saddle. PBEsol and RPBE are single points on those structures, scaled to their own volumes of the host, and may themselves prefer others. No value includes vibrations, and the search can miss a lower site or chain. Between the cells of one glass, the activation energy of diffusion has a standard deviation of about 15%. The solution energy's is 0.06 eV for H in alloys and 0.2 eV in nitrides and carbides (of a typical 0.4 eV), 0.2 to 0.3 eV for N, O and F (about 10%), 0.3 to 0.4 eV for B, C and Cl (35 to 50%), and 0.2, 0.45 and 0.7 eV for He, S and Ar (about 20%). Br's is 0.7 eV, as large as its typical value. A smaller difference between two hosts may be chance. This sort of case hasn't been checked against measurements. For H in metallic glasses, the same calculation mostly gave barriers that were too high, by 30 to 80%, and too low a D."}], "members": [{"member": "B", "note": "Its record lists doubts.", "r²SCAN": 1.08, "PBEsol": 1.15, "RPBE": 1.06}, {"member": "C", "r²SCAN": 0.84, "PBEsol": 0.92, "RPBE": 0.82}, {"member": "N", "r²SCAN": -1.0, "PBEsol": -1.11, "RPBE": -0.5}, {"member": "O", "r²SCAN": -3.09, "PBEsol": -3.03, "RPBE": -2.5}, {"member": "F", "note": "Its record lists doubts.", "r²SCAN": -2.21, "PBEsol": -2.03, "RPBE": -1.71}, {"member": "Cl", "note": "Its record lists doubts.", "r²SCAN": 1.4, "PBEsol": 1.18, "RPBE": 1.66}], "agreement": {"margin": 0.05, "all methods": {"on_each_member's_sign": {"agree": 6, "disagree": 0}, "on_each_pair's_order": {"agree": 14, "disagree": 0, "too_close_to_tell": 1}}, "PBEsol against r²SCAN": {"on_each_member's_sign": {"agree": 6, "disagree": 0}, "on_each_pair's_order": {"agree": 14, "disagree": 0, "too_close_to_tell": 1}, "mean_difference": 0.01, "mean_absolute_difference_as_percent_of_the_mean_size": 7.5, "mean_absolute_difference_in_changes_between_members_as_percent_of_their_mean_size": 7.6}, "RPBE against r²SCAN": {"on_each_member's_sign": {"agree": 6, "disagree": 0}, "on_each_pair's_order": {"agree": 15, "disagree": 0}, "mean_difference": 0.302, "mean_absolute_difference_as_percent_of_the_mean_size": 19.6, "mean_absolute_difference_in_changes_between_members_as_percent_of_their_mean_size": 14.2}}}, {"quantity": "the activation energy of diffusion: the highest saddle on the lowest endless chain, over the lowest site, in eV", "methods_and_checks": [{"for": ["B"], "about": "Plane-wave PAW DFT in VASP 6.6.1, as means over periodic cells of 100 to 120 atoms that learned potentials quenched. The learned potential PET-MAD-S 1.6 mapped the guest's sites and hops. r²SCAN chose among them, and relaxed the lowest site and the highest saddle. PBEsol and RPBE are single points on those structures, scaled to their own volumes of the host, and may themselves prefer others. No value includes vibrations, and the search can miss a lower site or chain. Between the cells of one glass, the activation energy of diffusion has a standard deviation of about 15%. The solution energy's is 0.06 eV for H in alloys and 0.2 eV in nitrides and carbides (of a typical 0.4 eV), 0.2 to 0.3 eV for N, O and F (about 10%), 0.3 to 0.4 eV for B, C and Cl (35 to 50%), and 0.2, 0.45 and 0.7 eV for He, S and Ar (about 20%). Br's is 0.7 eV, as large as its typical value. A smaller difference between two hosts may be chance. Its check against one experiment passed, which shows little. For B in a Ti–Ni glass, r²SCAN's activation energy of diffusion was 19% too low, and the effective barrier from D at 644 K was 3% too high, for marks of 25% that were set beforehand. That measurement was known to us, and the glass's own atoms probably move with the B. No other host or quantity was checked."}, {"for": ["C", "N", "O", "F", "Cl"], "about": "Plane-wave PAW DFT in VASP 6.6.1, as means over periodic cells of 100 to 120 atoms that learned potentials quenched. The learned potential PET-MAD-S 1.6 mapped the guest's sites and hops. r²SCAN chose among them, and relaxed the lowest site and the highest saddle. PBEsol and RPBE are single points on those structures, scaled to their own volumes of the host, and may themselves prefer others. No value includes vibrations, and the search can miss a lower site or chain. Between the cells of one glass, the activation energy of diffusion has a standard deviation of about 15%. The solution energy's is 0.06 eV for H in alloys and 0.2 eV in nitrides and carbides (of a typical 0.4 eV), 0.2 to 0.3 eV for N, O and F (about 10%), 0.3 to 0.4 eV for B, C and Cl (35 to 50%), and 0.2, 0.45 and 0.7 eV for He, S and Ar (about 20%). Br's is 0.7 eV, as large as its typical value. A smaller difference between two hosts may be chance. This sort of case hasn't been checked against measurements. For H in metallic glasses, the same calculation mostly gave barriers that were too high, by 30 to 80%, and too low a D."}], "members": [{"member": "B", "note": "Its record lists doubts.", "r²SCAN": 2.07, "PBEsol": 2.1, "RPBE": 1.86}, {"member": "C", "r²SCAN": 2.02, "PBEsol": 2.04, "RPBE": 1.86}, {"member": "N", "r²SCAN": 1.96, "PBEsol": 2.0, "RPBE": 1.81}, {"member": "O", "r²SCAN": 1.81, "PBEsol": 1.82, "RPBE": 1.68}, {"member": "F", "note": "Its record lists doubts.", "r²SCAN": 1.55, "PBEsol": 1.47, "RPBE": 1.35}, {"member": "Cl", "note": "Its record lists doubts.", "r²SCAN": 2.13, "PBEsol": 2.09, "RPBE": 1.88}], "agreement": {"margin": 0.05, "all methods": {"on_each_member's_sign": {"agree": 6, "disagree": 0}, "on_each_pair's_order": {"agree": 10, "disagree": 0, "too_close_to_tell": 5}}, "PBEsol against r²SCAN": {"on_each_member's_sign": {"agree": 6, "disagree": 0}, "on_each_pair's_order": {"agree": 11, "disagree": 0, "too_close_to_tell": 4}, "mean_difference": -0.00333, "mean_absolute_difference_as_percent_of_the_mean_size": 1.9, "mean_absolute_difference_in_changes_between_members_as_percent_of_their_mean_size": 21.9}, "RPBE against r²SCAN": {"on_each_member's_sign": {"agree": 6, "disagree": 0}, "on_each_pair's_order": {"agree": 10, "disagree": 0, "too_close_to_tell": 5}, "mean_difference": -0.183, "mean_absolute_difference_as_percent_of_the_mean_size": 9.5, "mean_absolute_difference_in_changes_between_members_as_percent_of_their_mean_size": 21.9}}}]}